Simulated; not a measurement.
{"formula": "C16H18Cl2N2OZn", "space_group": "P-1", "property": "refractive index and optical absorption", "method": {"name": "r²SCAN+rVV10 by independent particles, moved to HSE06's gap, without excitons, local fields, phonons or spin–orbit coupling", "program": "dft", "known_error": "In our tests on three crystals of molecules or rare-gas atoms the refractive index was 6 to 9% too high, partly because their relaxed cells are denser than the measured ones."}, "notes": ["Local fields, which are strong in a molecule or a molecular ion, would lower the index most along its bonds, and can halve the birefringence, though they hardly changed a carbonate's.", "The onsets rest on HSE06's gap, which is too narrow in such crystals, and leave out excitons, which lower a real edge and so take back much of that error, or reverse it. In our two tests, that gap lay 0.3 and 0.4 eV above the measured edge of absorption."], "caution": "Some of these results are doubtful; see the notes after them.", "values": {"refractive_index_at_long_wavelengths": 1.78, "electronic_permittivity": 3.17, "refractive_index_at_589_nm": 1.88, "refractive_index_at_589_nm_by_polarisation": {"at 53° from c": 1.67, "at 13° from a": 1.78, "at 37° from c": 2.14}, "birefringence_at_long_wavelengths": 0.311, "birefringence_at_589_nm": 0.47, "abbe_number": null, "onset_of_direct_absorption_at_1_per_μm_eV": 2.68, "onset_above_band_gap_eV": 0.06, "onset_of_direct_absorption_at_10_per_μm_eV": 2.7, "direct_absorption_at_589_nm_per_μm": 0, "efficiency_of_an_ideal_solar_cell_0.5_μm_thick_by_direct_absorption_percent": 7.7}, "structure": {"cell": {"a": 8.134, "b": 7.866, "c": 14.026, "alpha": 80.3, "beta": 85.1, "gamma": 68.34}, "sites": [["N", "2i", 0.1254, 0.0546, 0.3532], ["N", "2i", 0.1334, 0.8937, 0.1999], ["H", "2i", 0.0838, 0.3628, 0.7483], ["H", "2i", 0.0237, 0.6807, 0.4703], ["H", "2i", 0.1324, 0.5557, 0.2982], ["H", "2i", 0.1405, 0.0306, 0.7876], ["H", "2i", 0.1253, 0.1378, 0.018], ["H", "2i", 0.0623, 0.4112, 0.2406], ["H", "2i", 0.1531, 0.3769, 0.0832], ["H", "2i", 0.2568, 0.1869, 0.5907], ["H", "2i", 0.3245, 0.5071, 0.8347], ["H", "2i", 0.2518, 0.3691, 0.4926], ["H", "2i", 0.3149, 0.8101, 0.6718], ["H", "2i", 0.3201, 0.0408, 0.9486], ["H", "2i", 0.3096, 0.6496, 0.5322], ["H", "2i", 0.2023, 0.3749, 0.8976], ["H", "2i", 0.3305, 0.7689, 0.8977], ["H", "2i", 0.3317, 0.0387, 0.0742], ["H", "2i", 0.4536, 0.1844, 0.525], ["H", "2i", 0.4248, 0.3192, 0.9245], ["Zn", "2i", 0.3369, 0.8855, 0.2818], ["C", "2i", 0.019, 0.0274, 0.7619], ["C", "2i", 0.0312, 0.928, 0.6809], ["C", "2i", 0.0278, 0.7474, 0.5311], ["C", "2i", 0.0549, 0.553, 0.2388], ["C", "2i", 0.1288, 0.1433, 0.4254], ["C", "2i", 0.127, 0.6179, 0.1431], ["C", "2i", 0.1582, 0.7847, 0.1253], ["C", "2i", 0.1915, 0.8218, 0.6426], ["C", "2i", 0.1876, 0.7315, 0.5657], ["C", "2i", 0.173, 0.508, 0.0697], ["C", "2i", 0.2294, 0.8418, 0.0367], ["C", "2i", 0.2536, 0.0241, 0.0184], ["C", "2i", 0.2461, 0.5592, 0.981], ["C", "2i", 0.2712, 0.7276, 0.9656], ["C", "2i", 0.312, 0.222, 0.5197], ["C", "2i", 0.3013, 0.4345, 0.905], ["O", "2i", 0.2914, 0.1145, 0.4514], ["Cl", "2i", 0.4344, 0.5953, 0.3544], ["Cl", "2i", 0.4709, -0.0164, 0.7712]], "relaxed_in": "r²SCAN+rVV10", "starting_structure": "a measured one from the Crystallography Open Database"}, "ground_state": {"method": "r²SCAN+rVV10", "program": "dft", "energy_above_hull_meV_per_atom": 174, "magnetic_order": "none"}, "notes_on_the_results": {"notes": ["Every transition is moved up by 0.74 eV, which makes the least direct gap 2.68 eV, as in HSE06. The band gap in HSE06 is 2.62 eV, and without phonons nothing is absorbed between the two.", "The transition across r²SCAN+rVV10's least direct gap, at Γ, is weak: its Kane energy 2|p|²/m is 0.30 eV, as a mean over polarisations. The first transition at that point whose mean Kane energy is 1 eV or more lies 2.72 eV higher. But absorption is strong just above that gap, so the transition across the least direct gap doesn't describe the edge.", "Some polarisation reaches 1 per μm at 2.68 eV, but from 3.37 to 3.70 eV none does, and only at 3.95 eV do they all. The first polarisation lies at 37° from c and the last at 39° from b, 90° apart. In between, the strongest absorption falls back to 0.00 per μm, at 3.58 eV.", "Up to 10 eV, the mean ε₂, smoothed by 0.1 eV, has peaks of 1.5 at 2.8 eV, 1.8 at 3.9 eV, 4.3 at 5.6 eV and 1.4 at 7.6 eV.", "The mean index rises by 0.1820 from 656 to 486 nm, for an Abbe number of 4.8, which doesn't count, since the crystal absorbs at or near those wavelengths.", "Sunlight (AM1.5G) offers 4.8 mA/cm² above the band gap of 2.62 eV, of which a film 500 nm thick on a mirror, with no reflection at its front, absorbs 3.6 by direct transitions. With only the radiative loss of a perfect absorber with that gap, a film's efficiency would be 7.7%.", "A weaker band lies below the main absorption, and the onset at 1 per μm may be either's.", "The remaining notes are on the crystal's structure and ground state.", "The crystal's relaxation moved far from the starting structure.", "Its volume ends 8% smaller and its cell's c ends 7% shorter than in the measured structure from which it began. The calculation leaves out thermal and zero-point expansion.", "In our tests on crystals of molecules, so narrow a gap in r²SCAN+rVV10 was typically 25 to 40% narrower than HSE06's, which may itself be too narrow."]}, "run_times": {"this_property": ["HSE06 single point with band energies (80 atoms, 12 k-points, bands at 6 k-points): 89 s on 32 vCPUs (Intel Xeon).", "r²SCAN+rVV10 single point with independent-particle optics (80 atoms, 24 k-points, 12-point k-mesh for the optics, 320 bands, k·p interpolation between the k-points): 49 s on 16 vCPUs (AMD EPYC).", "r²SCAN+rVV10 single point with independent-particle optics (80 atoms, 24 k-points, 1 k-point for the optics, 104 empty bands): 86 s on 16 vCPUs (Intel Xeon).", "Together these used 83 vCPU-minutes."]}}